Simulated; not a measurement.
{"formula": "Au2HfAl", "space_group": "P6_3/mmc", "property": "relaxed structure and formation energy", "method": {"name": "r²SCAN", "program": "our DFT code", "known_error": "On alloys and other crystals with few anions or none in our tests, it missed measured formation enthalpies by 0.05 eV per atom and volumes by 1.5% on average. Its competing phases and elements may have used any of our builds. Put on one zero, their energies agreed within 0.13 meV per atom in nine of ten, but about one magnetic run in fifty ended in another state."}, "notes": ["A learned potential took the relaxation's first steps, and DFT finished it. No distortion of lower symmetry was looked for, except any that an order of spins or orbitals brings, so the crystal may be unstable against one.", "The values with spin–orbit coupling rest on a further run, with no atom moved. All the others leave it out. In our tests on six compounds, our DFT code and VASP differed by 0.01 eV per atom on average in the coupling's effect on the formation energy.", "The hull is built from a list of measured and predicted phases of these elements, in the same method. Most of those were relaxed by a learned potential and then loosely by DFT, which in a few left the potential's cell as it was.", "In our tests the cohesive energies of 22 transition metals missed by 0.4 eV per atom on average, and a compound carries its elements' errors in proportion.", "The states at the Fermi level are averaged over about 0.1 eV.", "The formation energy is relative to fcc Au, hcp Hf and fcc Al."], "structure": {"cell": {"a": 4.414, "c": 8.628}, "sites": [["Au", "4f", "1/3", "2/3", 0.5893], ["Hf", "2c", "1/3", "2/3", 0.25], ["Al", "2a", 0, 0, 0]], "relaxed_in": "r²SCAN", "before_relaxation": {"source": "a calculated one from the Alexandria database", "space_group": "P6_3/mmc", "cell": {"a": 4.448, "c": 8.67}, "sites": [["Au", "4f", "1/3", "2/3", 0.5895], ["Hf", "2c", "1/3", "2/3", 0.25], ["Al", "2a", 0, 0, 0]]}}, "values": {"formation_energy_eV_per_atom": -0.521, "energy_above_hull_meV_per_atom": 54, "cohesive_energy_eV_per_atom": 4.72, "band_gap_eV": 0.0, "states_at_fermi_level_per_eV_per_atom": 0.44, "unenhanced_sommerfeld_coefficient_mJ_per_K2_per_mol_of_atoms": 1.03, "density_g_per_cm3": 13.67, "volume_Å3_per_atom": 18.2, "magnetic_order": "none", "formation_energy_with_spin_orbit_eV_per_atom": -0.56, "band_gap_with_spin_orbit_eV": 0.0, "states_at_fermi_level_with_spin_orbit_per_eV_per_atom": 0.45, "dimensions_of_bonding": 3, "is_polar": false, "nearest_neighbours_Å": {"Au–Al": 2.66, "Au–Hf": 2.9}, "neighbours": {"Au": "3 Al at 2.66 Å, 4 Au (1 at 2.77 and 3 at 2.98 Å) and 4 Hf (3 at 2.90 and 1 at 2.93 Å)", "Hf": "8 Au (6 at 2.90 and 2 at 2.93 Å) and 6 Al at 3.34 Å", "Al": "6 Au at 2.66 Å and 6 Hf at 3.34 Å"}, "lowest_mixture_of_other_formulas": [{"formula": "HfAu2", "space_group": "I4/mmm", "share_of_atoms": 0.5, "formation_energy_eV_per_atom": -0.596, "structure_is_from": "the Materials Project"}, {"formula": "AuAl2", "space_group": "Fm-3m", "share_of_atoms": 0.25, "formation_energy_eV_per_atom": -0.483, "structure_is_from": "the Materials Project"}, {"formula": "HfAuAl", "space_group": "P-62m", "share_of_atoms": 0.25, "formation_energy_eV_per_atom": -0.626, "structure_is_from": "our own calculations"}], "energy_above_that_mixture_meV_per_atom": 54}, "notes_on_the_results": {"notes": ["Another structure of this formula, one from the Materials Project in space group Fm-3m, lies 3 meV per atom below the crystal, which counts as a tie, and its volume is about 3% smaller.", "No lower state came from starting with parallel or opposed spins."]}, "run_times": {"relaxation_and_ground_state": ["The learned potential PET-MAD, first guess at the structure, which DFT may not use (8 atoms): 18 s on 4 vCPUs (AMD EPYC).", "Our DFT code, r²SCAN single point, 8 runs: from 12 s (8 atoms, 75 k-points, spin-polarised) to 42 s (16 atoms, 128 k-points, spin-polarised, light settings) on 4 vCPUs (Intel Xeon), summing to 3.1 min.", "Our DFT code, r²SCAN single point, 2 runs (16 atoms, 128 k-points, spin-polarised, light settings): 15 s each on 16 vCPUs (AMD EPYC).", "Our DFT code, r²SCAN relaxation (8 atoms, 405 k-points, 4 steps): 12 s on 4 vCPUs (AMD EPYC).", "Our DFT code, r²SCAN relaxation (8 atoms, 726 k-points, 5 steps): 6 s on 16 vCPUs (AMD EPYC).", "Our DFT code, r²SCAN single point with band energies (8 atoms, 405 k-points, bands at 147 k-points): 53 s on 4 vCPUs (Intel Xeon).", "Our DFT code, r²SCAN single point with density of states (8 atoms, 196 k-points, 1,568-point k-mesh for the density of states): 40 s on 4 vCPUs (Intel Xeon).", "Our DFT code, r²SCAN+SOC single point with density of states (8 atoms, 196 k-points, 1,568-point k-mesh for the density of states): 24 s on 16 vCPUs (Intel Xeon).", "Together these used 37 vCPU-minutes."]}}